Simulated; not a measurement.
{"formula": "C13H8BrNO3S", "space_group": "P-1", "property": "refractive index and optical absorption", "method": {"name": "r²SCAN+rVV10 by independent particles, moved to HSE06's gap, without excitons, local fields, phonons or spin–orbit coupling", "program": "dft", "known_error": "In our tests on three crystals of molecules or rare-gas atoms the refractive index was 6 to 9% too high, partly because their relaxed cells are denser than the measured ones."}, "notes": ["Local fields, which are strong in a molecule or a molecular ion, would lower the index most along its bonds, and can halve the birefringence, though they hardly changed a carbonate's.", "The onsets rest on HSE06's gap, which is too narrow in such crystals, and leave out excitons, which lower a real edge and so take back much of that error, or reverse it. In our two tests, that gap lay 0.3 and 0.4 eV above the measured edge of absorption.", "Coordinates of k are in the reciprocal axes of the conventional cell."], "caution": "The crystal's structure or ground state is in some doubt; see the notes after the results.", "values": {"refractive_index_at_long_wavelengths": 2.02, "electronic_permittivity": 4.09, "refractive_index_at_589_nm": 2.25, "refractive_index_at_589_nm_by_polarisation": {"at 48° from a": 1.61, "at 25° from c": 2.18, "at 42° from a": 2.8}, "birefringence_at_long_wavelengths": 0.795, "birefringence_at_589_nm": 1.183, "abbe_number": null, "onset_of_direct_absorption_at_1_per_μm_eV": 2.62, "onset_above_band_gap_eV": 0.03, "onset_of_direct_absorption_at_10_per_μm_eV": 2.69, "direct_absorption_at_589_nm_per_μm": 0, "efficiency_of_an_ideal_solar_cell_0.5_μm_thick_by_direct_absorption_percent": 10.2}, "structure": {"cell": {"a": 4.703, "b": 10.355, "c": 12.59, "alpha": 82.96, "beta": 82.27, "gamma": 82.65}, "sites": [["C", "2i", 0.0154, 0.0043, 0.2846], ["C", "2i", 0.0303, 0.5381, 0.6875], ["C", "2i", 0.0509, 0.6101, 0.1499], ["C", "2i", 0.048, 0.0125, 0.8155], ["C", "2i", 0.0828, 0.4964, 0.7944], ["C", "2i", 0.1461, 0.5256, 0.3626], ["C", "2i", 0.1991, 0.1029, 0.2795], ["C", "2i", 0.2289, 0.6746, 0.1992], ["C", "2i", 0.2689, 0.6327, 0.3059], ["C", "2i", 0.267, 0.561, 0.8496], ["C", "2i", 0.2745, 0.1616, 0.176], ["C", "2i", 0.3876, 0.6707, 0.8095], ["C", "2i", 0.4333, 0.2709, 0.127], ["H", "2i", 0.0119, 0.6425, 0.0674], ["H", "2i", 0.0672, 0.0504, 0.6415], ["H", "2i", 0.1299, 0.6199, 0.6424], ["H", "2i", 0.1825, 0.0814, 0.8346], ["H", "2i", 0.1944, 0.4926, 0.4437], ["H", "2i", 0.3357, 0.7552, 0.1561], ["H", "2i", 0.31, 0.5155, 0.9292], ["H", "2i", 0.3541, 0.7194, 0.7304], ["O", "2i", 0.4133, 0.3108, 0.0313], ["O", "2i", 0.4294, 0.2091, 0.6906], ["O", "2i", 0.4565, 0.6698, 0.4579], ["N", "2i", 0.4445, 0.7022, 0.3611], ["S", "2i", 0.1127, 0.0904, 0.0853], ["Br", "2i", 0.3072, 0.1474, 0.4078]], "relaxed_in": "r²SCAN+rVV10", "starting_structure": "a measured one from the Crystallography Open Database"}, "ground_state": {"method": "r²SCAN+rVV10", "program": "dft", "energy_above_hull_meV_per_atom": 414, "magnetic_order": "none"}, "notes_on_the_results": {"notes": ["Every transition is moved up by 0.68 eV, which makes the least direct gap 2.62 eV, as in HSE06. The band gap in HSE06 is 2.59 eV, and without phonons nothing is absorbed between the two.", "The transition across r²SCAN+rVV10's least direct gap, at the zone-boundary point k = (0.5, 0, 0), is allowed: its Kane energy 2|p|²/m is 1.11 eV, as a mean over polarisations.", "Some polarisation reaches 1 per μm at 2.62 eV, and at 2.95 eV all of them do, a spread of 0.34 eV. The first polarisation lies at 34° from a and the last at 48° from b, 83° apart.", "Up to 10 eV, the mean ε₂, smoothed by 0.1 eV, has 6 peaks, of which the lowest in energy and the most prominent are 4.2 at 3.2 eV, 2.5 at 5.9 eV, 3.2 at 7.2 eV and 2.6 at 8.2 eV.", "The mean index rises by 0.4434 from 656 to 486 nm, for an Abbe number of 2.8, which doesn't count, since the crystal absorbs at or near those wavelengths.", "Sunlight (AM1.5G) offers 5.2 mA/cm² above the band gap of 2.59 eV, of which a film 500 nm thick on a mirror, with no reflection at its front, absorbs 4.9. With only the radiative loss of a perfect absorber with that gap, a film's efficiency would be 10.2%.", "The remaining notes are on the crystal's structure and ground state.", "Its volume ends 8% smaller than in the measured structure from which it began. The calculation leaves out thermal and zero-point expansion.", "In our tests on crystals of molecules, so narrow a gap in r²SCAN+rVV10 was typically 25 to 40% narrower than HSE06's, which may itself be too narrow."]}, "run_times": {"this_property": ["HSE06 single point with band energies (54 atoms, 20 k-points, bands at 7 k-points): 48 s on 32 vCPUs (Intel Xeon).", "r²SCAN+rVV10 single point with independent-particle optics (54 atoms, 36 k-points, 18-point k-mesh for the optics, 235 bands, k·p interpolation between the k-points): 2.1 min on 16 vCPUs (Intel Xeon).", "r²SCAN+rVV10 single point with independent-particle optics (54 atoms, 36 k-points, 1 k-point for the optics, 72 empty bands): 48 s on 16 vCPUs (Intel Xeon).", "Together these used 72 vCPU-minutes."]}}